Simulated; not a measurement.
{"material": "amorphous Si₄₂B₃₁Y₂₇ oxynitride with 48% N", "family": "silicate glasses and oxynitrides", "design": {"base": "Si", "second": "B", "second_percent": 31, "third": "Y", "third_percent": 27, "fourth": null, "fourth_percent": 0, "nitrogen": 48}, "nominal_atomic_percent": {"B": 13.03, "N": 27.82, "O": 30.14, "Si": 17.65, "Y": 11.35}, "method": "The learned potential PET-MAD-S 1.6 cooled 6 melts of about 100 atoms (starting temperature 3800 to 4300 K) at 100 to 120 K/ps, with its pressure corrected to DFT's, to 45% of their starting temperature, and then to 300 K in a few ps. r²SCAN+rVV10 then relaxed each glass's atoms and volume at 0 K. Springs kept the hot anions from pairing. So fast a quench leaves more disorder than a real glass has, and the composition may really crystallise or unmix. VASP then calculated the cells in r²SCAN+rVV10 at one k-point, without spin. A cell counts as relaxed if no force is over 0.15 eV/Å. A learned potential proposes how the ions follow a strain or a field, and directions in which it slides are pinned. That can leave one cell's modulus a fifth too high. The moduli are Voigt's averages, an upper bound. Neighbours are counted within 1.32 times the cation's usual distance to its three nearest anions, and their means are over the cations. The mean bond length averages each kind of bond's median. The formation energy is from the elements' crystals and molecules, whose runs had their own cutoff and k-meshes, with no correction. The electrons' responses are plain r²SCAN's. The spectrum is of independent electrons on a finer mesh, with the empty bands raised by HSE06's shift. Tauc's line is fitted where α is 30,000 to 200,000 per cm, and no gap is given where it ends well below the cells' lowest transitions. The index is at 633 nm, from ε∞ in a finite field, with that spectrum's dispersion.", "check_against_measurements": {"summary": "Against measurements on dense films and bulk glasses of oxides and oxynitrides, this method's mean error, and its root-mean-square error in a change, were: density 1% low and 5% (45 cases); Young's modulus 18% low and 21% (29 cases); index 1% high and 3% (34 cases); dielectric constant κ 3% low and 37% (76 cases); Tauc gap 13% low and 23% (31 cases, and 1 with no value). Over amorphous materials of all sorts, they were 1% high and 2% for 50 bond lengths, and 1% high and 13% for 53 coordination numbers. No formation energy or thermal conductivity was compared.", "properties": {"density": {"bar": "met", "least_change_taken_as_resolved": "12%"}, "Young's modulus": {"bar": "missed, with an error in a change of 21% (23% among films), against a bar of 11% and 64% for predicting no change", "least_change_taken_as_resolved": "26%"}, "refractive index": {"bar": "missed, with an error in a change of 4.1% among films, against a bar of 3.5% and 19% for predicting no change", "least_change_taken_as_resolved": "7%"}, "dielectric constant κ": {"bar": "missed, with an error in a change of 37% (45% among films), against a bar of 15% and 90% for predicting no change", "least_change_taken_as_resolved": "57%"}, "Tauc gap": {"bar": "missed, with an error in a change of 23%, against a bar of 9% and 39% for predicting no change", "least_change_taken_as_resolved": "26%"}, "mean bond length": {"bar": "missed, with an error in a change of 2.7% among films, against a bar of 2% and 22% for predicting no change", "least_change_taken_as_resolved": "4%"}, "mean coordination number": {"bar": "missed, with an error in a change of 13% (15% among films), against a bar of 10% and 69% for predicting no change", "least_change_taken_as_resolved": "17%"}}}, "caution": "Some of these results are doubtful; see the notes after them.", "density_g_per_cm3": {"mean": 3.447, "standard_error": 0.041, "cells": 6}, "youngs_modulus_gpa": {"mean": 115.515, "standard_error": 6.082, "cells": 6}, "refractive_index": {"mean": 1.891, "standard_error": 0.013, "cells": 4}, "static_dielectric_constant": {"mean": 10.033, "standard_error": 0.4, "cells": 4}, "tauc_gap_ev": {"mean": 4.432, "standard_error": 0.099, "cells": 4}, "mean_coordination": {"mean": 4.328, "standard_error": 0.024, "cells": 6}, "mean_bond_length_angstrom": {"mean": 1.904, "standard_error": 0.005, "cells": 6}, "formation_energy_ev_per_atom": {"mean": -2.176, "standard_error": 0.011, "cells": 6}, "reuss_lower_bound_on_youngs_modulus_gpa": 103.913, "neighbours": {"B": {"N": {"number": 2.0, "median_distance_angstrom": 1.443}, "O": {"number": 0.949, "median_distance_angstrom": 1.41}}, "N": {"B": {"number": 0.929, "median_distance_angstrom": 1.443}, "Si": {"number": 1.375, "median_distance_angstrom": 1.718}, "Y": {"number": 1.155, "median_distance_angstrom": 2.431}}, "O": {"B": {"number": 0.409, "median_distance_angstrom": 1.41}, "Si": {"number": 1.094, "median_distance_angstrom": 1.65}, "Y": {"number": 1.337, "median_distance_angstrom": 2.318}}, "Si": {"N": {"number": 2.159, "median_distance_angstrom": 1.718}, "O": {"number": 1.85, "median_distance_angstrom": 1.65}}, "Y": {"N": {"number": 2.853, "median_distance_angstrom": 2.431}, "O": {"number": 3.559, "median_distance_angstrom": 2.318}}}, "spectrum": {"note": "Near and below the gap it includes the defect states that so fast a quench leaves.", "photon_energy_ev": [3.4, 3.9, 4.4, 4.9, 5.4, 5.9, 6.4, 6.9, 7.4], "epsilon_2": [0.0, 0.0, 0.023, 0.135, 0.505, 0.94, 1.421, 2.017, 2.552]}, "notes_on_the_results": {"known_limit": "Over the 6 cells of amorphous Si₄₂B₃₁Y₂₇ oxynitride with 48% N, 7 of the 78 B atoms have only two neighbours. The learned potential's fast quench often leaves such atoms, so boron's coordination here, and the properties that depend on it, needn't be a real glass's.", "remarks": ["HSE06's highest filled and lowest empty levels at Γ, which may be a defect's, lie 4.55, 4.38, 4.10, 4.32 eV apart in the cells. It puts the six levels on each side of the gap 0.94 eV further apart, on average, than r²SCAN does.", "Tauc's line is fitted to the cells' mean r²SCAN spectrum of independent electrons, raised by that much, where α is 30,000 to 200,000 cm⁻¹. α first reaches 10,000 cm⁻¹ at 4.75 eV and 100,000 cm⁻¹ at 5.75 eV.", "The cells' own indices are 1.922, 1.896, 1.884, 1.860, and those cells' mean density is 3.418 g/cm³."]}, "run_times": ["melt and quench on the learned potential PET-MAD-S 1.6 (with VASP's single points, to correct its pressure), 6 runs (100 to 102 atoms): 3,353 to 6,913 s each on 4 vCPUs (AMD EPYC, Intel Xeon).", "r²SCAN+rVV10 relaxation in VASP, 6 runs (100 to 102 atoms): 439 to 975 s each on 16 vCPUs (AMD EPYC).", "r²SCAN response to a field in VASP, 4 runs (100 atoms): 870 to 2,085 s each on 16 vCPUs (AMD EPYC, Intel Xeon).", "r²SCAN+rVV10 force constants in VASP, 4 runs (100 atoms): 542 to 819 s each on 16 vCPUs (AMD EPYC).", "r²SCAN+rVV10 elastic constants in VASP, 6 runs (100 to 102 atoms): 599 to 1,004 s each on 16 vCPUs (AMD EPYC, Intel Xeon).", "HSE06 levels in VASP, 4 runs (100 atoms): 132 to 226 s each on 16 vCPUs (AMD EPYC).", "r²SCAN optical spectrum in VASP, 4 runs (100 atoms): 481 to 741 s each on 16 vCPUs (AMD EPYC, Intel Xeon).", "r²SCAN response to a field in VASP (again, by damped steps, as the Born charges had missed their sum rule) (100 atoms): 2,538 s on 16 vCPUs (AMD EPYC)."]}